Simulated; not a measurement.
{"formula": "K2IrBr6", "space_group": "C2/m", "property": "magnetic ground state among collinear orders", "method": {"name": "r²SCAN+rVV10", "program": "The DFT code, and the DFT code for spin–orbit coupling, in r²SCAN's locally collinear form", "known_error": "On oxides and halides that come out as metals without a U in our tests, it told rightly whether a magnet has a net moment or is an antiferromagnet in 25 of 44, and gave moments to 32 of 38 that have no magnetic order. Its competing phases and elements may have used any of our builds. Put on one zero, their energies agreed within 0.13 meV per atom in nine of ten, but about one magnetic run in fifty ended in another state."}, "notes": ["The moments are spins alone, and a site's is that within a sphere whose radius is about 0.4 of its atom's shortest bond. That holds only a third to three quarters of a 4d or 5d ion's spin.", "A label such as Br1 counts that element's sites, in the structure's order.", "The values with spin–orbit coupling rest on a further run, with no atom moved and the spins started along c. All the others leave it out.", "Without a U, r²SCAN+rVV10 can turn an insulating oxide or halide with moments into a metal.", "The magnetic orders were compared without spin–orbit coupling, which is strong on Ir, and can change which is lowest.", "r²SCAN+rVV10 can give a metal moments that are too large, or that the real one lacks, and can choose the wrong order."], "caution": "Some of these results are doubtful; see the notes after them.", "values": {"magnetic_order": "ferromagnetic", "kind_of_order_is_decided_in_this_method": true, "net_moment_μB_per_formula_unit": 1.0, "magnetisation_T": 0.045, "site_moments_μB": {"Ir": 0.51, "Br1": 0.07, "Br2": 0.04}, "spin_polarisation_at_fermi_level_percent": -99, "whole_band_gap_of_the_insulating_spin_eV": 1.9, "with_spin_orbit": {"sizes_of_spin_moments_μB": {"Ir": 0.08}, "net_spin_moment_μB_per_formula_unit": 0.15}, "without_it_on_the_same_k_points": {"sizes_of_spin_moments_μB": {"Ir": 0.51}, "net_spin_moment_μB_per_formula_unit": 1.0}, "list_of_orders": [{"order": "parallel spins", "energy_meV_per_magnetic_atom": 0}, {"order": "spins opposed in all of the Ir–Ir pairs at 7.02 Å, none at 7.13 Å and none at 7.31 Å", "energy_meV_per_magnetic_atom": 4.7}, {"order": "spins opposed in none of the Ir–Ir pairs at 7.02 Å, all at 7.13 Å and none at 7.31 Å", "energy_meV_per_magnetic_atom": 11.2}, {"order": "spins opposed in half of the Ir–Ir pairs at 7.02 Å, half at 7.13 Å and all at 7.31 Å", "energy_meV_per_magnetic_atom": 14.9}]}, "structure": {"cell": {"a": 11.994, "b": 7.311, "c": 7.542, "beta": 127.75}, "sites": [["K", "4i", 0.2482, 0, 0.7338], ["Ir", "2a", 0, 0, 0], ["Br", "4i", 0.2565, 0, 0.3007], ["Br", "8j", 0.0285, 0.2389, 0.7962]], "relaxed_in": "r²SCAN+rVV10", "starting_structure": "a calculated one from the Open Quantum Materials Database"}, "ground_state": {"method": "r²SCAN+rVV10", "program": "The DFT code, and the DFT code for spin–orbit coupling, in r²SCAN's locally collinear form", "energy_above_hull_meV_per_atom": 6}, "notes_on_the_results": {"notes": ["By their coarse meshes of k-points, the list's energies can be several meV off.", "The polarisation is averaged over about 0.1 eV, and is negative since it favours the minority spin.", "The crystal lies 6 meV per atom above another structure of this formula, one built by analogy with a form of K₂SnBr₆, in space group P4/mnc.", "This is the lowest state found from 11 collinear starts. The list's distances and energies, per Ir, are from rougher runs with fewer k-points, on the structure relaxed from parallel spins. With the two compared states relaxed and with the full k-points, the best other state lies 6.9 meV per Ir higher. The list leaves out further states, from +15.6 up.", "It is a half-metal, with its gap in the majority spin.", "Spin–orbit coupling takes the ground state's density of states at the Fermi level from 0.46 to 0.11 per eV per atom. The states vary steeply with energy near the Fermi level, so their average can be far from the density at that level itself.", "With spin–orbit coupling, Ir's spin density can point many ways within each atom, and r²SCAN has no unique form for that. The run with it takes the locally collinear form, which follows the spin's direction at each point. The gap and Ir's spin can depend strongly on that choice, and on the code. The projected form, which is the DFT code's default and takes only the spin along one axis, tends to give narrower gaps, and the multicollinear form wider ones. None is known to be the most accurate.", "The integral of the spin density's size, whatever its direction, is 1.03 μB per formula unit with the coupling and 1.06 without it."]}}